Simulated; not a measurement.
{"formula": "TiNi4Pt3", "space_group": "I4/mmm", "property": "electric field gradients and quadrupole couplings", "method": {"name": "r²SCAN", "program": "our DFT code", "known_error": "These runs use our DFT code's usual PAW data, as the ground state did."}, "notes": ["The gradients are for atoms at rest. Vzz is the tensor's principal value of largest size. A coupling is the size of eQVzz/h, for the isotope's tabulated quadrupole moment Q (Stone, IAEA, INDC(NDS)-0833, 2021). A site's number counts its element's sites in the structure's order.", "Spin–orbit coupling is left out, which can move the gradients at and beside Pt. In our tests it moved some heavy elements' by next to nothing, and Bi's in Bi₂Se₃ by over half.", "The gradients are those of the magnetic state, whose order, uneven filling of the orbitals or slight distortion can give a site a gradient or an asymmetry that the structure's symmetry forbids. Where it makes a site's atoms differ, the largest is given. An NQR line leaves out the hyperfine field of that order, which would split it."], "caution": "Some of these results are doubtful; see the notes after them.", "values": {"sites": {"Ti": {"Vzz_1e21_V_per_m2": 1.11, "asymmetry": 0.0, "isotope": "49Ti", "quadrupole_coupling_size_MHz": 6.65, "highest_NQR_line_MHz": 1.42}, "Ni": {"Vzz_1e21_V_per_m2": 1.48, "asymmetry": 0.66, "isotope": "61Ni", "quadrupole_coupling_size_MHz": 5.78, "highest_NQR_line_MHz": 3.09}, "Pt1": {"Vzz_1e21_V_per_m2": -9.87, "asymmetry": 0.0, "Vzz_axis": "along c"}, "Pt2": {"Vzz_1e21_V_per_m2": 7.16, "asymmetry": 0.0, "Vzz_axis": "along c"}}}, "structure": {"cell": {"a": 3.771, "c": 14.446}, "sites": [["Ti", "2a", 0, 0, 0], ["Ni", "8g", 0, 0.5, 0.1227], ["Pt", "2b", 0, 0, 0.5], ["Pt", "4e", 0, 0, 0.2535]], "relaxed_in": "r²SCAN", "starting_structure": "a calculated one from the Alexandria database"}, "ground_state": {"method": "r²SCAN", "program": "our DFT code", "energy_above_hull_meV_per_atom": 87, "magnetic_order": "ferrimagnetic", "kind_of_order_is_decided_in_this_method": false}, "notes_on_the_results": {"notes": ["By Löwdin's projections in our DFT code, Pt1's d orbitals hold 8.95 electrons, and dxy + dx²−y² − (dxz + dyz)/2 − dz² is −0.03, with z along the axis of Vzz; Pt2's d orbitals hold 9.03 electrons, and dxy + dx²−y² − (dxz + dyz)/2 − dz² is −0.09, with z along the axis of Vzz. These counts move charge from anions to cations, so they compare only between sites with like neighbours, and to about 0.03 electron. A positive imbalance makes Vzz more positive, but uneven p orbitals, which aren't counted, often outweigh it.", "The gradient at Pt1 and Pt2 is what is left of large parts that cancel.", "The gradient at Ni is less sure than the known error says. In our repeats of gradients over 0.3 × 10²¹ V/m² that passed our other checks, our DFT code's and VASP's sizes differed by over a quarter at 17 of 48 sites of Ni, against 4% of the sites of most other elements.", "At Ti and Ni, a coarser mesh of k-points may change the gradient by up to a quarter, or by 0.04 × 10²¹ V/m² where it is small.", "We haven't compared a gradient at Pt1 and Pt2 with measurement, so the known error doesn't cover it.", "The remaining notes are on the crystal's structure and ground state.", "The magnetic order is undecided, since the lowest states are too close to rank with confidence. DFT often gives a metal weak moments that the real one lacks, so this one's may not be real."]}, "run_times": {"this_property": ["Our DFT code, r²SCAN single point with electric field gradients (8 atoms, 3,888 k-points, spin-polarised): 94 s on 16 vCPUs (Intel Xeon).", "Our DFT code, r²SCAN single point with electric field gradients on a coarser k-mesh as a check (8 atoms, 1,728 k-points, spin-polarised): 99 s on 4 vCPUs (Intel Xeon).", "Our DFT code, r²SCAN single point (8 atoms, 1,024 k-points, spin-polarised): 2.0 min on 4 vCPUs (AMD EPYC).", "Together these used 40 vCPU-minutes."]}}